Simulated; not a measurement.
{"formula": "Ti4C2PS", "space_group": "P-6m2", "property": "relaxed structure and formation energy", "method": {"name": "r²SCAN", "program": "dft", "known_error": "On compounds other than oxides and halides in our tests, it missed measured formation enthalpies by 0.06 eV per atom and volumes by 1.6% on average. Its competing phases and elements may have used any of our builds. Put on one zero, their energies agreed within 0.13 meV per atom in nine of ten, but about one magnetic run in fifty ended in another state."}, "notes": ["A learned potential took the relaxation's first steps, and DFT finished it. No distortion of lower symmetry was looked for, except any that an order of spins or orbitals brings, so the crystal may be unstable against one.", "The hull is built from a list of measured and predicted phases of these elements, in the same method. Most of those were relaxed by a learned potential and then loosely by DFT, which in a few left the potential's cell as it was.", "In our tests the cohesive energies of 22 transition metals missed by 0.4 eV per atom on average, and a compound carries its elements' errors in proportion.", "The states at the Fermi level are averaged over about 0.1 eV.", "A label such as Ti1 counts that element's sites, in the structure's order.", "Our list of phases has no other structure of this formula, so none was compared."], "structure": {"cell": {"a": 3.195, "c": 11.335}, "sites": [["Ti", "2g", 0, 0, 0.3504], ["Ti", "2h", "1/3", "2/3", 0.1497], ["C", "2i", "2/3", "1/3", 0.2516], ["P", "1a", 0, 0, 0], ["S", "1d", "1/3", "2/3", 0.5]], "relaxed_in": "r²SCAN", "before_relaxation": {"source": "a calculated one from the Open Quantum Materials Database", "space_group": "P-6m2", "cell": {"a": 3.191, "c": 11.372}, "sites": [["Ti", "2g", 0, 0, 0.351], ["Ti", "2h", "1/3", "2/3", 0.1503], ["C", "2i", "2/3", "1/3", 0.2518], ["P", "1a", 0, 0, 0], ["S", "1d", "1/3", "2/3", 0.5]]}}, "values": {"formation_energy_eV_per_atom": -1.276, "energy_above_hull_meV_per_atom": 11, "cohesive_energy_eV_per_atom": 6.31, "band_gap_eV": 0.0, "states_at_fermi_level_per_eV_per_atom": 0.4, "unenhanced_sommerfeld_coefficient_mJ_per_K2_per_mol_of_atoms": 0.94, "density_g_per_cm3": 4.62, "volume_Å3_per_atom": 12.53, "magnetic_order": "none", "dimensions_of_bonding": 3, "is_polar": false, "nearest_neighbours_Å": {"Ti–C": 2.16, "Ti–P": 2.51, "Ti–S": 2.51}, "neighbours": {"Ti1": "3 C at 2.16 Å, 3 S at 2.51 Å and 10 Ti (3 at 2.93, 6 at 3.19 and 1 at 3.39 Å) [TiC₃S₃ octahedron, angles 79 to 96°]", "Ti2": "3 C at 2.18 Å, 3 P at 2.51 Å and 10 Ti (3 at 2.93, 6 at 3.19 and 1 at 3.39 Å) [TiC₃P₃ octahedron, angles 79 to 94°]", "C": "6 Ti (3 at 2.16 and 3 at 2.18 Å)", "P": "6 Ti at 2.51 Å", "S": "6 Ti at 2.51 Å"}, "lowest_mixture_of_other_formulas": [{"formula": "Ti3C2S", "space_group": "P6_3/mmc", "share_of_atoms": 0.75, "formation_energy_eV_per_atom": -1.279, "structure_is_from": "OQMD"}, {"formula": "TiP", "space_group": "P6_3/mmc", "share_of_atoms": 0.25, "formation_energy_eV_per_atom": -1.314, "structure_is_from": "the Materials Project"}], "energy_above_that_mixture_meV_per_atom": 11}, "notes_on_the_results": {"notes": ["Through its 3 C and 3 S, Ti1 shares a face with 1 Ti, edges with 9 Ti, and corners with 9 Ti (Ti–C/S–Ti 137 to 179°). Through its 3 C and 3 P, Ti2 shares a face with 1 Ti, edges with 9 Ti, and corners with 9 Ti (Ti–C/P–Ti 137 to 179°).", "The formation energy is relative to ω-Ti (lower in r²SCAN than its usual form), graphite, black P (measured enthalpies usually start from red P or else from white P, which lies higher) and orthorhombic S₈.", "No lower state came from starting with parallel spins."]}, "run_times": {"relaxation_and_ground_state": ["The learned potential PET-MAD, first guess at the structure, which DFT may not use (8 atoms): 13 s on 4 vCPUs (AMD EPYC).", "r²SCAN single point, 5 runs (8 atoms): from 6 s (363 k-points, light settings) to 11 s (1,280 k-points) on 4 vCPUs (AMD EPYC), summing to 42 s.", "r²SCAN relaxation (8 atoms, 576 k-points, 4 steps): 17 s on 4 vCPUs (AMD EPYC).", "r²SCAN single point with band energies (8 atoms, 576 k-points, bands at 204 k-points): 17 s on 4 vCPUs (AMD EPYC).", "Together these used 5.9 vCPU-minutes."]}}